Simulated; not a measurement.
{"formula": "Mg2Pd6Pt", "space_group": "P4_2/mnm", "property": "relaxed structure and formation energy", "method": {"name": "r²SCAN", "program": "dft", "known_error": "On alloys and other crystals with few anions or none in our tests, it missed measured formation enthalpies by 0.05 eV per atom and volumes by 1.5% on average. Its competing phases and elements may have used any of our builds. Put on one zero, their energies agreed within 0.13 meV per atom in nine of ten, but about one magnetic run in fifty ended in another state."}, "notes": ["A learned potential took the relaxation's first steps, and DFT finished it. No distortion of lower symmetry was looked for, except any that an order of spins or orbitals brings, so the crystal may be unstable against one.", "The values with spin–orbit coupling rest on a further run, with no atom moved and the spins started along c. All the others leave it out.", "The hull is built from a list of measured and predicted phases of these elements, in the same method. Most of those were relaxed by a learned potential and then loosely by DFT, which in a few left the potential's cell as it was.", "In our tests the cohesive energies of 22 transition metals missed by 0.4 eV per atom on average, and a compound carries its elements' errors in proportion.", "The states at the Fermi level are averaged over about 0.1 eV.", "A label such as Pd1 counts that element's sites, in the structure's order.", "The formation energy is relative to hcp Mg, fcc Pd (ferromagnetic in r²SCAN, unlike the real metal; the moments lower that metal by about 10 meV per Pd atom) and fcc Pt.", "Our list of phases has no other structure of this formula, so none was compared."], "caution": "Some of these results are doubtful; see the notes after them.", "values": {"formation_energy_eV_per_atom": -0.444, "energy_above_hull_meV_per_atom": 4, "cohesive_energy_eV_per_atom": 4.19, "band_gap_eV": 0.0, "states_at_fermi_level_per_eV_per_atom": 0.87, "unenhanced_sommerfeld_coefficient_mJ_per_K2_per_mol_of_atoms": 2.05, "density_g_per_cm3": 10.72, "volume_Å3_per_atom": 15.18, "magnetic_order": "ferromagnetic", "kind_of_order_is_decided_in_this_method": false, "net_moment_μB_per_formula_unit": 0.51, "formation_energy_with_spin_orbit_eV_per_atom": -0.437, "band_gap_with_spin_orbit_eV": 0.0, "states_at_fermi_level_with_spin_orbit_per_eV_per_atom": 0.94, "dimensions_of_bonding": 3, "is_polar": false, "nearest_neighbours_Å": {"Mg–Pd": 2.73, "Pd–Pt": 2.75}, "neighbours": {"Mg": "10 Pd at 2.73 to 2.81 Å and 2 Pt at 2.78 Å [cuboctahedron]", "Pd1": "4 Mg (2 at 2.73 and 2 at 2.81 Å), 6 Pd at 2.78 Å and 2 Pt at 2.79 Å [cuboctahedron]", "Pd2": "3 Mg (1 at 2.75 and 2 at 2.80 Å), 1 Pt at 2.75 Å and 8 Pd (1 at 2.75, 3 at 2.78 and 4 at 2.79 Å) [cuboctahedron]", "Pt": "8 Pd (4 at 2.75 and 4 at 2.79 Å) and 4 Mg at 2.78 Å [cuboctahedron]"}, "shortest_distances_of_other_pairs_Å": {"Mg–Mg": 3.86}, "lowest_mixture_of_other_formulas": [{"formula": "MgPd3", "space_group": "I4/mmm", "share_of_atoms": 0.518, "formation_energy_eV_per_atom": -0.471, "structure_is_from": "the Materials Project"}, {"formula": "MgPd5", "space_group": "Cmmm", "share_of_atoms": 0.333, "formation_energy_eV_per_atom": -0.334, "structure_is_from": "Alexandria"}, {"formula": "MgPt3", "space_group": "Pm-3m", "share_of_atoms": 0.148, "formation_energy_eV_per_atom": -0.625, "structure_is_from": "the Materials Project"}], "energy_above_that_mixture_meV_per_atom": 4}, "structure": {"cell": {"a": 8.262, "c": 4.004}, "sites": [["Mg", "4f", 0.3349, 0.3349, 0], ["Pd", "4g", 0.3342, 0.6658, 0], ["Pd", "8i", 0.0025, 0.3333, 0], ["Pt", "2a", 0, 0, 0]], "relaxed_in": "r²SCAN", "before_relaxation": {"source": "a calculated one from the Alexandria database", "space_group": "P4_2/mnm", "cell": {"a": 8.33, "c": 4.051}, "sites": [["Mg", "4f", 0.3337, 0.3337, 0], ["Pd", "4g", 0.3355, 0.6645, 0], ["Pd", "8i", 0.0013, 0.3333, 0], ["Pt", "2a", 0, 0, 0]]}}, "notes_on_the_results": {"notes": ["The relaxed crystal is itself among the listed phases, one from Alexandria.", "The magnetic order is undecided, since the lowest states are too close to rank with confidence. DFT often gives a metal weak moments that the real one lacks, so this one's may not be real."]}, "run_times": {"relaxation_and_ground_state": ["The learned potential PET-MAD, first guess at the structure, which DFT may not use (18 atoms): 24 s on 4 vCPUs (AMD EPYC).", "r²SCAN single point, 12 runs (18 atoms): from 20 s (108 k-points, light settings) to 1.7 min (108 k-points, spin-polarised, light settings) on 4 vCPUs (Intel Xeon), summing to 9.5 min.", "r²SCAN relaxation (18 atoms, 160 k-points, 5 steps): 42 s on 4 vCPUs (Intel Xeon Platinum 8488C).", "r²SCAN single point with band energies (18 atoms, 350 k-points, bands at 103 k-points, spin-polarised): 3.7 min on 4 vCPUs (Intel Xeon Platinum 8375C).", "r²SCAN single point with density of states (18 atoms, 64 k-points, 512-point k-mesh for the density of states, spin-polarised): 50 s on 4 vCPUs (AMD EPYC 9R45).", "r²SCAN+SOC single point with density of states (18 atoms, 64 k-points, 512-point k-mesh for the density of states): 2.8 min on 4 vCPUs (AMD EPYC 9R45).", "Together these used 72 vCPU-minutes."]}}